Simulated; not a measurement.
{"formula": "La2Co3PtAs4", "space_group": "P-4m2", "property": "relaxed structure and formation energy", "method": {"name": "r²SCAN", "program": "dft", "known_error": "On magnetic metals in our tests, it missed measured formation enthalpies by 0.08 eV per atom and volumes by 2% on average. Its competing phases and elements may have used any of our builds. Put on one zero, their energies agreed within 0.13 meV per atom in nine of ten, but about one magnetic run in fifty ended in another state."}, "notes": ["A learned potential took the relaxation's first steps, and DFT finished it. No distortion of lower symmetry was looked for, except any that an order of spins or orbitals brings, so the crystal may be unstable against one.", "The values with spin–orbit coupling rest on a further run, with no atom moved and the spins started along c. All the others leave it out.", "The hull is built from a list of measured and predicted phases of these elements, in the same method. Most of those were relaxed by a learned potential and then loosely by DFT, which in a few left the potential's cell as it was.", "In our tests the cohesive energies of 22 transition metals missed by 0.4 eV per atom on average, and a compound carries its elements' errors in proportion.", "The states at the Fermi level are averaged over about 0.1 eV.", "A label such as Co1 counts that element's sites, in the structure's order.", "Our list of phases has no other structure of this formula, so none was compared.", "r²SCAN puts the magnetic metals Cr, Fe and Co too low in energy beside many of their compounds, so one that has been made can seem unstable, most of all where that element is among its competing phases. In our tests, the formation energies of CoSb, Co₂P, Zr₂Co, HfCo₂, FeGe, FeSi and Cr₃Si lay about 0.1 to 0.2 eV per atom above measured ones, but those of Pt's alloys with Cr or Fe (CrPt₃, FePt, FePt₃ and Fe₃Pt) lay about as far below.", "r²SCAN can give a metal moments that are too large, or that the real one lacks, and can choose the wrong order."], "structure": {"cell": {"a": 4.257, "c": 9.613}, "sites": [["La", "2g", 0, 0.5, 0.2577], ["Co", "1a", 0, 0, 0], ["Co", "2g", 0, 0.5, 0.6063], ["Pt", "1b", 0.5, 0.5, 0], ["As", "1c", 0.5, 0.5, 0.5], ["As", "1d", 0, 0, 0.5], ["As", "2g", 0, 0.5, 0.8533]], "relaxed_in": "r²SCAN", "before_relaxation": {"source": "a calculated one from the Alexandria database", "space_group": "P-4m2", "cell": {"a": 4.262, "c": 9.67}, "sites": [["La", "2g", 0, 0.5, 0.2567], ["Co", "1a", 0, 0, 0], ["Co", "2g", 0, 0.5, 0.6093], ["Pt", "1b", 0.5, 0.5, 0], ["As", "1c", 0.5, 0.5, 0.5], ["As", "1d", 0, 0, 0.5], ["As", "2g", 0, 0.5, 0.8544]]}}, "values": {"formation_energy_eV_per_atom": -0.84, "energy_above_hull_meV_per_atom": 72, "cohesive_energy_eV_per_atom": 4.76, "band_gap_eV": 0.0, "states_at_fermi_level_per_eV_per_atom": 0.37, "unenhanced_sommerfeld_coefficient_mJ_per_K2_per_mol_of_atoms": 0.88, "density_g_per_cm3": 9.05, "volume_Å3_per_atom": 17.42, "magnetic_order": "antiferromagnetic", "kind_of_order_is_decided_in_this_method": true, "net_moment_μB_per_formula_unit": 0.0, "formation_energy_with_spin_orbit_eV_per_atom": -0.835, "band_gap_with_spin_orbit_eV": 0.0, "states_at_fermi_level_with_spin_orbit_per_eV_per_atom": 0.38, "dimensions_of_bonding": 3, "is_polar": false, "nearest_neighbours_Å": {"Co–As": 2.36, "Pt–As": 2.55, "La–As": 3.16}, "neighbours": {"La": "8 As (4 at 3.16 and 4 at 3.19 Å), 7 Co (2 at 3.27, 4 at 3.28 and 1 at 3.35 Å) and 2 Pt at 3.27 Å [1 more As at 3.89 Å]", "Co1": "4 As at 2.55 Å, 4 Pt at 3.01 Å and 4 La at 3.27 Å [CoAs₄ tetrahedron]", "Co2": "5 As (4 at 2.36 and 1 at 2.38 Å) and 5 La (4 at 3.28 and 1 at 3.35 Å) [distorted CoAs₅ square pyramid]", "Pt": "4 As at 2.55 Å, 4 Co at 3.01 Å and 4 La at 3.27 Å [PtAs₄ tetrahedron]", "As1 and As2": "4 Co at 2.36 Å and 4 La at 3.16 Å", "As3": "3 Co (1 at 2.38 and 2 at 2.55 Å), 2 Pt at 2.55 Å and 4 La at 3.19 Å"}, "shortest_distances_of_other_pairs_Å": {"Co–Co": 3.64}, "lowest_mixture_of_other_formulas": [{"formula": "LaAs", "space_group": "Fm-3m", "share_of_atoms": 0.4, "formation_energy_eV_per_atom": -1.838, "structure_is_from": "the Materials Project"}, {"formula": "PtAs2", "space_group": "Pa-3", "share_of_atoms": 0.3, "formation_energy_eV_per_atom": -0.592, "structure_is_from": "the Materials Project"}, {"formula": "Co", "share_of_atoms": 0.3}], "energy_above_that_mixture_meV_per_atom": 72}, "notes_on_the_results": {"notes": ["Through its 8 As, La shares faces with 4 La and 5 Co, edges with 4 La, 2 Co and 2 Pt, and corners with 4 La, 8 Co and 4 Pt. Through its 4 As, Co1 shares edges with 4 La and 4 Pt, and corners with 8 La and 8 Co (Co–As–Co 113 to 124°). Through its 5 As, Co2 shares faces with 5 La, edges with 4 Co, and corners with 4 La, 6 Co (Co–As–Co 124 to 129°) and 2 Pt. Through its 4 As, Pt shares edges with 4 La and 4 Co, and corners with 8 La, 4 Co and 4 Pt (Pt–As–Pt 113°).", "The formation energy is relative to double hcp La, ferromagnetic fcc Co (lower in r²SCAN than its usual form), fcc Pt and black As (not its usual form)."]}, "run_times": {"relaxation_and_ground_state": ["The learned potential PET-OMat, first guess at the structure, which DFT may not use (10 atoms): 9 s on 4 vCPUs (AMD EPYC).", "r²SCAN single point, 4 runs (10 atoms): from 16 s (256 k-points, light settings) to 47 s (324 k-points, spin-polarised, light settings) on 4 vCPUs (AMD EPYC), summing to 2.3 min.", "r²SCAN single point, 11 runs (spin-polarised): from 17 s (10 atoms, 512 k-points, light settings) to 2.0 min (40 atoms, 128 k-points, light settings) on 16 vCPUs (AMD EPYC), summing to 7.9 min.", "r²SCAN relaxation, 3 runs (spin-polarised): from 20 s (10 atoms, 256 k-points, 6 steps) to 1.9 min (40 atoms, 72 k-points, 5 steps) on 16 vCPUs (AMD EPYC), summing to 3.1 min.", "r²SCAN single point with band energies (20 atoms, 256 k-points, bands at 91 k-points, spin-polarised): 1.7 min on 16 vCPUs (AMD EPYC).", "r²SCAN single point with density of states (20 atoms, 75 k-points, 600-point k-mesh for the density of states, spin-polarised): 40 s on 16 vCPUs (AMD EPYC).", "r²SCAN+SOC single point with density of states (20 atoms, 75 k-points, 600-point k-mesh for the density of states): 1.8 min on 16 vCPUs (AMD EPYC).", "Together these used 4.2 vCPU-hours."]}}